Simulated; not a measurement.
{"formula": "SrCd3O4", "space_group": "Cmmm", "property": "orbital make-up of the electronic states", "method": {"name": "r²SCAN, with Löwdin's projections of the states", "program": "our DFT code", "known_error": "In our tests on 61 crystals, our DFT code and VASP agreed within 0.05 eV on a centre and 1 point on a share nine times in ten, but another choice of orbitals often changes a share by 10 to 60% of itself, and typically moves a centre by 0.1 eV, or by 0.3 for an early metal's d and 0.7 for a metal's p."}, "notes": ["Our DFT code projects the states on free atoms' orbitals, made orthogonal by Löwdin's method, and our own script averages over energy, so counts and shares are approximate.", "A shell's centre is the mean energy of the middle 80% of its filled states, over all its element's atoms, and its marks are the means around their 10% and 90% points. Its count includes its share of the bonds, so a formally empty shell has one too.", "What a shell has below the lowest energy that is counted, as in the 2s bands of N, O and F, is left out, so its count can be short.", "In our tests against measurement (in arXiv:1505.05245 and arXiv:2007.11150), r²SCAN put the d states of Zn and Cd 1.6 to 3.2 eV too high.", "Energies are from the valence-band top, and states are counted down to −12 eV, or −17 for Cd 4d. A shell may have gaps between its marks, so its centre is a mean and needn't be a level. Weight in a distant band can pull a mark far out, and the centre too.", "The shares of the highest filled and the lowest empty state are means over any states that are degenerate with them. Those within 0.3 eV can differ, since a flatter band nearby can outweigh that state.", "The empty d shell of Sr is projected on for the shares, and not for the counts.", "The d shell of Sr is wide enough to take in part of the neighbours' states, so its weight in the filled states can be too high.", "The remaining notes are on the crystal's structure and ground state.", "The gap of an oxide of Zn, Cd, In or tetravalent Sn in r²SCAN is often half the real one."], "caution": "Some of these results are doubtful; see the notes after them.", "values": {"filled_shells": {"Cd 4d": {"electrons_per_atom": 9.9, "centre_eV": -6.71, "lower_mark_eV": -7.2, "upper_mark_eV": -5.5}, "O 2p": {"electrons_per_atom": 5.3, "centre_eV": -1.75, "lower_mark_eV": -4.3, "upper_mark_eV": -0.4}}, "shares_within_0.3_eV_of_the_valence_band_top_percent": {"O 2p": 88, "Cd 4d": 9, "Sr 4d": 1, "the rest": 3}, "shares_within_0.3_eV_of_the_conduction_band_bottom_percent": {"O 2p": 10, "the rest": 90}, "shares_of_the_highest_filled_state_percent": {"O 2p": 88, "Cd 4d": 11, "the rest": 1}, "shares_of_the_lowest_empty_state_percent": {"O 2p": 2, "Sr 4d": 1, "the rest": 98}}, "structure": {"cell": {"a": 6.768, "b": 9.601, "c": 3.43}, "sites": [["Sr", "2a", 0, 0, 0], ["Cd", "2b", 0.5, 0, 0], ["Cd", "4f", 0.25, 0.25, 0.5], ["O", "4h", 0.2612, 0, 0.5], ["O", "4i", 0, 0.2567, 0]], "relaxed_in": "r²SCAN", "starting_structure": "a calculated one, made by putting other elements into a structure from the Materials Project or the Crystallography Open Database and relaxing it with the learned potential PET-OMat"}, "ground_state": {"method": "r²SCAN", "program": "our DFT code", "energy_above_hull_meV_per_atom": 22, "magnetic_order": "none"}, "notes_on_the_results": {"notes": ["The rest of the states lies in shells that aren't named, such as most elements' outer s, or in no orbital, as between the atoms. At the conduction-band bottom it is so large that the named shells are a poor description. Most metals' empty p shells aren't projected on, so their neighbours' counts and shares take in part of that weight."]}, "run_times": {"this_property": ["Our DFT code, r²SCAN single point with density of states, 2 runs (8 atoms, 324 k-points, 1,600-point k-mesh for the density of states): 11 to 14 s each on 16 vCPUs (Intel Xeon).", "Of these, the runs added for the analysis of the shells (methods run: r²SCAN) used 2.9 vCPU-minutes.", "Of these, the runs added for the analysis of the band edges (methods run: r²SCAN) used 3.7 vCPU-minutes.", "A calculation may also rest on runs that weren't added for it."]}}